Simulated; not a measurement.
{"formula": "Pb4MnS5", "space_group": "I4", "property": "magnetic ground state among collinear orders", "method": {"name": "r²SCAN+rVV10", "program": "dft", "known_error": "On insulators without a U in our tests, it told rightly whether a magnet has a net moment or is an antiferromagnet in 124 of 135, missed measured ordered moments by 0.4 μB on average, and gave an order to 9 of 22 that really have none. Its competing phases and elements may have used any of our builds. Put on one zero, their energies agreed within 0.13 meV per atom in nine of ten, but about one magnetic run in fifty ended in another state."}, "notes": ["The moments are spins alone, and a site's is that within a sphere whose radius is about 0.4 of its atom's shortest bond.", "The values with spin–orbit coupling rest on a further run, with no atom moved and the spins started along c. All the others leave it out.", "Without spin–orbit coupling, the gap in r²SCAN+rVV10 of a compound of Pb, Bi or Po can be far wider than the real one, as it is in PbTe and Bi₂Te₃.", "With spin–orbit coupling a gap in r²SCAN+rVV10 is usually too narrow, so it needn't be nearer the real one than the gap without."], "caution": "Some of these results are doubtful; see the notes after them.", "structure": {"cell": {"a": 9.136, "c": 5.895}, "sites": [["Pb", "8c", 0.1004, 0.2984, 0], ["Mn", "2a", 0, 0, 0.461], ["S", "2a", 0, 0, 0.0325], ["S", "8c", 0.0972, 0.2659, 0.5088]], "relaxed_in": "r²SCAN+rVV10", "starting_structure": "a calculated one from the Alexandria database"}, "values": {"magnetic_order": "antiferromagnetic", "kind_of_order_is_decided_in_this_method": true, "net_moment_μB_per_formula_unit": 0.0, "site_moments_μB": {"Mn": [4.32, -4.32]}, "with_spin_orbit": {"sizes_of_spin_moments_μB": {"Mn": 4.32}}, "without_it_on_the_same_k_points": {"sizes_of_spin_moments_μB": {"Mn": 4.32}}, "list_of_orders": [{"order": "the ground state's order (spins opposed in all of the Mn–Mn pairs at 5.90 Å and half at 7.10 Å)", "energy_meV_per_magnetic_atom": -12.8}, {"order": "spins opposed in none of the Mn–Mn pairs at 5.90 Å and half at 7.10 Å", "energy_meV_per_magnetic_atom": -4.5}, {"order": "spins opposed in none of the Mn–Mn pairs at 5.90 Å and all at 7.10 Å", "energy_meV_per_magnetic_atom": -0.2}, {"order": "parallel spins", "energy_meV_per_magnetic_atom": 0}]}, "ground_state": {"method": "r²SCAN+rVV10", "program": "dft", "energy_above_hull_meV_per_atom": 38}, "notes_on_the_results": {"notes": ["By their coarse meshes of k-points, the list's energies can be several meV off.", "Spins are opposed in all of the Mn–Mn pairs at 5.90 Å and in half at 7.10 Å. The spins form alternating (101) layers, 5.0 Å apart.", "This is the lowest state found from four collinear starts. The list's distances and energies, per Mn, are from rougher runs with fewer k-points, on the structure relaxed from parallel spins. With the full k-points, and relaxed only where that promised a gain, this state lies 14.0 meV per Mn below parallel spins. Relaxing this order promised next to no gain, so its structure is the one to which the parallel start relaxed.", "By our own fit to the orders' energies, the couplings compete. So a non-collinear order, which this search leaves out, is likely to be lower."]}}